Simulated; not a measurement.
{"material": "amorphous SiO₂/largely crystalline HfO₂ with an oxide layer of 75% Gd and 25% Zr", "family": "dipole layers between amorphous silica and largely crystalline hafnia", "design": {"dopant": "Zr", "codopant": "Gd", "share": 75}, "added_cations_1e14_per_cm2": {"Gd": 5.44, "Zr": 1.81}, "method": "Learned potentials made this structure. NEP89 quenched the two films, and PET-MAD relaxed them, and then, with every mass set to 25 u, melted the middle of the stack at 5000 K, held it at 3200 K for 4.5 ps, cooled it to 1400 K in 9 ps and then to 100 K, and relaxed it. r²SCAN in VASP at 420 eV (PAW, Γ point, dipole correction) then relaxed it for up to 12 steps, towards 0.12 eV/Å. Atoms tagged 0 stayed where the potentials put them, and those tagged 2 moved as one body. A threshold shift is the vacuum step of a blank, which is the same stack with a layer of HfO₂, less this stack's. The learned potential is poor for open 4f shells, so it melted Y in place of Gd, and only the DFT relaxation tells the two apart. There Gd is trivalent, with its 4f electrons held in the core, so their levels are left out of the gap. Our DFT code has no PAW file of Eu, Gd or Yb with 4f in the core, so VASP calculated these cells. The undoped ones are our DFT code's.", "check_against_measurements": "This method missed its check: for six elements, differences between mean shifts were 0.32 V off, where 0.25 was allowed and predicting no change gives 0.44. That supports a large change's direction, and not its size. The other quantities are unchecked. Measured with Gd alone, in other stacks: about −0.35 V from a cap of unknown dose, though +0.11 V without the gate's silicon overlayer (Caraveo-Frescas et al., Applied Physics Letters, 2012). No measured shift was compared for Zr.", "limits": "There is no silicon channel, gate metal or fixed charge, and the layer was put at the interface by hand. The potentials have no explicit long-range electrostatics. PET-MAD's energies favour large dipoles more than r²SCAN's do, so it probably exaggerates differences between layers. The slab's free faces can set its gap. The melt's height is fixed by an assumed volume for each oxide, which the added thickness mostly repeats.", "note": "This is one small glass. Its step scatters from glass to glass by 0.6 to 1.2 V, depending on the layer, so only the mean of many is a prediction. A state's shares are of its weight inside VASP's PAW spheres, and another division would give other shares.", "zero_of_the_shifts": "The blank only adds HfO₂ to HfO₂, which should shift nothing, yet its vacuum step lies 0.26 ± 0.05 V from that of the stack with no layer, for an unknown cause. So the zero of these shifts is unsure by about that much, and those from the blank were mostly more negative than the measured ones. This layer's mean shift is negative from the blank and positive from the stack with no layer, so the calculation doesn't show which way it moves a threshold.", "threshold_shift_of_all_cells_V": {"mean": -0.244, "standard_error": 0.07, "cells": 128, "mean_from_the_stack_with_no_layer": 0.021}, "r2SCAN": {"vacuum_step_hafnia_less_silica_eV": -2.364, "slab_gap_eV": 3.501, "highest_filled_state_shares": {"O": 0.96, "Si": 0.01, "Hf": 0.0, "Zr": 0.01, "Gd": 0.03}, "lowest_empty_state_shares": {"O": 0.14, "Si": 0.0, "Hf": 0.86, "Zr": 0.0, "Gd": 0.0}, "threshold_shift_V": 0.946, "largest_force_left_eV_per_angstrom": 0.074, "dopants": {"Gd": {"effective_coordination_number": 5.32, "oxygen_bond_angstrom": 2.288, "share_of_its_oxygens_on_Si": 0.38, "share_of_its_oxygens_on_Hf": 0.69}, "Zr": {"effective_coordination_number": 5.14, "oxygen_bond_angstrom": 2.062, "share_of_its_oxygens_on_Si": 0.33, "share_of_its_oxygens_on_Hf": 0.56}}, "Si_O_Si_bridges": 41, "oxygens_on_one_Si": 14, "O_O_bonds": 0}, "structure_from_the_learned_potentials": {"cell_angstrom": [10.5, 10.5, 29.0], "elements": "O O O O O O Si O O O O O Si Si O O Si O O Si O O Si Si O O O Si O Si Si O O O O O Si O O O Si O O Si Si Si O Si Si Si Si Si O O Si Si O O O O O Si O O Si O O O O O O O Hf O Hf Hf O Hf Hf Hf O Hf O O O O O O O Hf Hf O Hf Hf O O O O Hf O O O Hf O O O O Hf O O O O O Hf O O O Hf Hf Hf O Hf O O O Hf Hf O O O O O O O O O O Hf Hf O O O Hf O O O Zr O O Zr O Gd O O Gd Gd O O O Gd O Gd Gd O O", "tags": "110111010000111101000011111101010110011010100010111110011111100110000001211121212222122121212111212211212112111221112111122221221122122221211122111111111111111111111", "positions_angstrom": [[8.69, 5.394, 13.513], [3.285, 9.824, 12.701], [5.738, 10.232, 6.126], [9.359, 0.316, 13.382], [3.332, 2.144, 14.998], [3.612, 3.538, 11.622], [6.43, 6.566, 7.354], [1.908, 5.346, 11.066], [1.25, 0.537, 7.239], [0.655, 1.933, 5.118], [3.642, 8.702, 6.564], [6.142, 5.999, 8.876], [7.287, 1.879, 16.468], [5.127, 6.85, 9.844], [10.065, 1.3, 8.901], [4.504, 1.343, 10.395], [0.728, 7.141, 7.755], [2.223, 1.835, 9.29], [9.621, 7.134, 5.208], [8.644, 1.46, 8.093], [10.139, 5.967, 7.512], [3.02, 0.403, 5.446], [3.352, 5.11, 11.77], [0.432, 10.488, 13.292], [6.958, 0.119, 14.079], [7.886, 1.702, 11.766], [10.08, 6.402, 11.479], [1.715, 2.117, 14.895], [0.461, 9.756, 5.013], [6.634, 8.22, 11.835], [0.999, 1.764, 8.275], [4.526, 5.951, 11.038], [2.16, 6.698, 7.102], [0.898, 7.237, 9.347], [6.088, 3.38, 10.812], [4.944, 6.432, 6.64], [1.363, 0.512, 5.622], [7.862, 2.444, 9.155], [0.851, 9.423, 14.396], [7.773, 0.113, 7.867], [3.4, 0.7, 9.441], [8.379, 9.39, 5.696], [0.919, 3.566, 14.736], [7.14, 9.61, 6.754], [4.124, 10.233, 6.503], [3.674, 7.267, 7.275], [5.268, 1.899, 12.837], [10.28, 2.947, 6.103], [1.041, 6.706, 10.86], [7.9, 0.371, 12.711], [2.264, 9.4, 11.554], [7.635, 2.937, 10.701], [7.525, 6.841, 11.762], [0.056, 8.493, 7.159], [9.87, 8.713, 5.707], [4.867, 2.528, 11.443], [0.792, 10.074, 11.772], [1.956, 7.799, 11.628], [5.6, 8.27, 13.064], [5.124, 5.461, 16.352], [1.277, 1.343, 13.575], [9.252, 5.818, 6.156], [8.962, 2.128, 6.641], [5.814, 8.178, 10.435], [8.675, 5.696, 11.923], [9.746, 4.379, 5.512], [3.961, 7.389, 8.87], [6.796, 8.162, 7.417], [7.65, 5.815, 6.561], [4.055, 0.388, 7.997], [0.745, 3.134, 7.419], [2.781, 9.849, 10.074], [5.237, 6.741, 22.457], [8.825, 4.244, 20.198], [4.744, 10.422, 17.58], [1.885, 5.481, 14.867], [5.237, 2.857, 23.93], [6.877, 8.448, 19.756], [3.487, 4.153, 23.56], [1.577, 0.598, 18.273], [1.737, 2.858, 23.932], [6.988, 9.404, 23.558], [10.487, 0.374, 22.172], [6.987, 2.903, 21.976], [9.077, 8.409, 15.808], [5.24, 8.109, 23.928], [5.237, 0.049, 23.982], [4.129, 4.326, 18.693], [3.485, 2.902, 21.975], [8.713, 5.707, 18.72], [3.487, 9.403, 23.558], [7.054, 7.157, 18.269], [6.985, 4.153, 23.56], [0.024, 3.147, 19.894], [6.851, 7.42, 15.251], [1.807, 4.137, 20.026], [3.487, 0.375, 22.168], [5.694, 1.498, 16.389], [8.735, 6.739, 22.458], [10.491, 8.154, 21.971], [1.764, 9.537, 19.79], [8.686, 1.656, 20.313], [10.488, 9.401, 23.559], [1.719, 1.64, 20.177], [3.488, 5.626, 22.171], [8.733, 7.027, 20.315], [5.308, 2.09, 20.306], [1.737, 6.739, 22.456], [5.126, 9.377, 15.876], [1.138, 1.539, 16.316], [6.939, 9.818, 17.94], [8.738, 8.108, 23.929], [8.737, 0.05, 23.987], [7.125, 3.042, 19.922], [2.398, 4.597, 16.569], [4.957, 9.541, 19.431], [10.488, 2.901, 21.978], [8.751, 0.426, 18.526], [10.498, 8.374, 19.8], [3.437, 2.859, 19.872], [8.673, 9.482, 19.933], [5.238, 1.49, 22.457], [3.488, 8.152, 21.973], [1.737, 5.299, 23.983], [5.237, 5.299, 23.984], [5.314, 5.993, 18.252], [1.737, 1.489, 22.459], [8.738, 2.858, 23.933], [7.462, 2.142, 18.116], [2.837, 9.785, 17.361], [8.734, 5.299, 23.986], [6.986, 5.625, 22.17], [1.703, 7.027, 20.341], [6.991, 8.154, 21.972], [1.737, 8.108, 23.927], [6.99, 0.377, 22.17], [1.738, 0.049, 23.985], [3.374, 8.291, 19.892], [10.486, 4.153, 23.562], [10.298, 1.846, 18.341], [5.276, 7.069, 20.298], [3.553, 7.082, 18.322], [8.739, 1.491, 22.461], [10.485, 5.626, 22.172], [0.203, 6.38, 15.273], [8.584, 5.265, 16.738], [8.623, 6.442, 15.194], [3.336, 5.533, 13.377], [8.4, 0.654, 16.411], [7.323, 9.352, 15.745], [10.401, 4.431, 18.268], [0.841, 8.407, 16.157], [7.576, 9.554, 11.811], [10.448, 9.785, 18.055], [9.921, 3.284, 16.396], [4.612, 0.32, 13.97], [6.768, 4.714, 18.912], [8.474, 4.299, 11.085], [10.475, 7.068, 18.285], [4.725, 7.192, 14.714], [2.672, 7.2, 15.515], [1.815, 5.638, 18.472], [4.246, 3.417, 16.55], [3.515, 1.662, 18.155], [7.867, 3.042, 15.602]]}, "structure_after_r2SCAN": {"cell_angstrom": [10.5, 10.5, 29.0], "elements": "O O O O O O Si O O O O O Si Si O O Si O O Si O O Si Si O O O Si O Si Si O O O O O Si O O O Si O O Si Si Si O Si Si Si Si Si O O Si Si O O O O O Si O O Si O O O O O O O Hf O Hf Hf O Hf Hf Hf O Hf O O O O O O O Hf Hf O Hf Hf O O O O Hf O O O Hf O O O O Hf O O O O O Hf O O O Hf Hf Hf O Hf O O O Hf Hf O O O O O O O O O O Hf Hf O O O Hf O O O Zr O O Zr O Gd O O Gd Gd O O O Gd O Gd Gd O O", "tags": "110111010000111101000011111101010110011010100010111110011111100110000001211121212222122121212111212211212112111221112111122221221122122221211122111111111111111111111", "positions_angstrom": [[8.782, 5.452, 13.512], [3.359, 9.797, 12.723], [5.738, 10.232, 6.126], [9.488, 0.41, 13.312], [3.497, 2.232, 14.939], [3.702, 3.583, 11.65], [6.43, 6.566, 7.354], [1.991, 5.373, 11.048], [1.25, 0.537, 7.239], [0.655, 1.933, 5.118], [3.642, 8.702, 6.564], [6.142, 5.999, 8.876], [7.46, 2.004, 16.433], [5.161, 6.895, 9.828], [10.065, 1.292, 8.898], [4.553, 1.426, 10.34], [0.728, 7.141, 7.755], [2.219, 1.82, 9.301], [9.621, 7.134, 5.208], [8.644, 1.46, 8.093], [10.139, 5.967, 7.512], [3.02, 0.403, 5.446], [3.431, 5.154, 11.758], [0.554, 10.573, 13.233], [7.121, 0.19, 14.052], [7.978, 1.788, 11.734], [10.172, 6.434, 11.507], [1.88, 2.209, 14.837], [0.461, 9.756, 5.013], [6.746, 8.306, 11.776], [0.999, 1.764, 8.275], [4.598, 6.021, 11.059], [2.16, 6.698, 7.102], [0.919, 7.254, 9.344], [6.156, 3.456, 10.794], [4.944, 6.432, 6.64], [1.363, 0.512, 5.622], [7.889, 2.491, 9.131], [0.95, 9.493, 14.333], [7.773, 0.113, 7.867], [3.436, 0.729, 9.435], [8.379, 9.39, 5.696], [1.094, 3.663, 14.665], [7.14, 9.61, 6.754], [4.124, 10.233, 6.503], [3.674, 7.267, 7.275], [5.393, 1.909, 12.767], [10.28, 2.947, 6.103], [1.11, 6.727, 10.845], [8.022, 0.45, 12.657], [2.36, 9.405, 11.545], [7.702, 3.012, 10.667], [7.626, 6.92, 11.766], [0.056, 8.493, 7.159], [9.87, 8.713, 5.707], [4.947, 2.578, 11.402], [0.912, 10.134, 11.725], [2.018, 7.815, 11.623], [5.721, 8.421, 13.013], [5.329, 5.613, 16.331], [1.42, 1.411, 13.537], [9.252, 5.818, 6.156], [8.962, 2.128, 6.641], [5.901, 8.212, 10.392], [8.754, 5.75, 11.917], [9.746, 4.379, 5.512], [3.961, 7.389, 8.87], [6.796, 8.162, 7.417], [7.65, 5.815, 6.561], [4.055, 0.388, 7.997], [0.745, 3.134, 7.419], [2.912, 9.85, 10.088], [5.443, 6.945, 22.403], [9.023, 4.402, 20.152], [4.907, 10.552, 17.537], [2.003, 5.574, 14.833], [5.442, 3.061, 23.876], [7.077, 8.624, 19.7], [3.693, 4.357, 23.506], [1.766, 0.769, 18.212], [1.943, 3.061, 23.879], [7.194, 9.608, 23.504], [10.693, 0.578, 22.118], [7.193, 3.107, 21.922], [9.229, 8.507, 15.819], [5.446, 8.313, 23.874], [5.443, 0.253, 23.928], [4.314, 4.5, 18.659], [3.691, 3.106, 21.922], [8.9, 5.869, 18.696], [3.693, 9.607, 23.504], [7.242, 7.323, 18.231], [7.191, 4.357, 23.506], [0.222, 3.315, 19.839], [7.015, 7.56, 15.178], [2.005, 4.284, 19.963], [3.693, 0.579, 22.115], [5.879, 1.58, 16.384], [8.941, 6.943, 22.404], [10.696, 8.358, 21.918], [1.984, 9.69, 19.691], [8.885, 1.828, 20.275], [10.693, 9.605, 23.505], [1.912, 1.807, 20.142], [3.694, 5.83, 22.117], [8.926, 7.201, 20.281], [5.509, 2.278, 20.272], [1.943, 6.943, 22.402], [5.317, 9.451, 15.906], [1.31, 1.648, 16.269], [7.144, 9.982, 17.957], [8.944, 8.312, 23.875], [8.943, 0.254, 23.933], [7.331, 3.209, 19.876], [2.563, 4.667, 16.505], [5.125, 9.697, 19.38], [10.694, 3.105, 21.924], [8.945, 0.586, 18.495], [10.694, 8.553, 19.755], [3.635, 3.019, 19.819], [8.872, 9.648, 19.9], [5.444, 1.694, 22.404], [3.694, 8.356, 21.92], [1.943, 5.503, 23.93], [5.443, 5.503, 23.931], [5.518, 6.146, 18.216], [1.943, 1.693, 22.406], [8.944, 3.062, 23.879], [7.673, 2.317, 18.071], [3.002, 9.98, 17.255], [8.939, 5.503, 23.932], [7.192, 5.829, 22.117], [1.911, 7.212, 20.307], [7.197, 8.358, 21.919], [1.943, 8.312, 23.873], [7.196, 0.581, 22.116], [1.944, 0.252, 23.932], [3.579, 8.442, 19.856], [10.692, 4.357, 23.508], [10.494, 2.012, 18.304], [5.48, 7.25, 20.268], [3.788, 7.26, 18.281], [8.945, 1.694, 22.407], [10.691, 5.829, 22.118], [0.328, 6.434, 15.287], [8.7, 5.4, 16.744], [8.754, 6.545, 15.169], [3.428, 5.597, 13.362], [8.588, 0.796, 16.383], [7.504, 9.47, 15.729], [10.577, 4.601, 18.237], [1.01, 8.54, 16.146], [7.696, 9.635, 11.746], [10.631, 9.959, 18.049], [10.073, 3.436, 16.35], [4.733, 0.336, 13.927], [6.95, 4.885, 18.92], [8.538, 4.376, 11.057], [10.649, 7.235, 18.271], [4.866, 7.289, 14.666], [2.803, 7.259, 15.532], [2.032, 5.796, 18.388], [4.456, 3.54, 16.48], [3.701, 1.819, 18.129], [7.984, 3.178, 15.546]]}, "run_times": ["melt and quench of 2 cells with the learned potential PET-MAD, 64 runs (165 atoms): 2,067 to 12,737 s each on 4 vCPUs (AMD EPYC, Intel Xeon).", "r²SCAN relaxation in VASP, 128 runs (165 atoms): 1,001 to 4,158 s each on 16 vCPUs (AMD EPYC, Intel Xeon).", "HSE06 single point in VASP, 4 runs (165 atoms): 1,374 to 1,859 s each on 16 vCPUs (AMD EPYC, Intel Xeon)."]}